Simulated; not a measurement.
{"formula": "LaVO2(IO3)4·H2O", "space_group": "P2_1", "property": "orbital make-up of the electronic states", "method": {"name": "r²SCAN, with Löwdin's projections of the states", "program": "our DFT code", "known_error": "In our tests on 61 crystals, our DFT code and VASP agreed within 0.05 eV on a centre and 1 point on a share nine times in ten, but another choice of orbitals often changes a share by 10 to 60% of itself, and typically moves a centre by 0.1 eV, or by 0.3 for an early metal's d and 0.7 for a metal's p."}, "notes": ["Our DFT code projects the states on free atoms' orbitals, made orthogonal by Löwdin's method, and our own script averages over energy, so counts and shares are approximate.", "A shell's centre is the mean energy of the middle 80% of its filled states, over all its element's atoms, and its marks are the means around their 10% and 90% points. Its count includes its share of the bonds, so a formally empty shell has one too.", "What a shell has below the lowest energy that is counted, as in the 2s bands of N, O and F, is left out, so its count can be short.", "Energies are from the valence-band top, and states are counted down to −12 eV. A shell may have gaps between its marks, so its centre is a mean and needn't be a level. Weight in a distant band can pull a mark far out, and the centre too.", "The shares of the highest filled and the lowest empty state are means over any states that are degenerate with them. Those within 0.3 eV can differ, since a flatter band nearby can outweigh that state.", "The rest of the states lies in shells that aren't named, such as most elements' outer s, or in no orbital, as between the atoms. Most metals' empty p shells aren't projected on, so their neighbours' counts and shares take in part of that weight.", "The d shell of La is wide enough to take in part of the neighbours' states, so its weight in the filled states can be too high.", "The f shell of La is empty in the free atom, so its count is mixed in from other states, and its weight in the filled states depends much on the projection.", "These states are calculated without spin–orbit coupling, which would split I 5p.", "The remaining notes are on the crystal's structure and ground state.", "In our tests on thirteen oxides of pentavalent V, the gap in r²SCAN was from 13% narrower than the measured one to 30% wider, and more often wider."], "caution": "The crystal's structure or ground state is in some doubt; see the notes after the results.", "structure": {"cell": {"a": 7.077, "b": 14.275, "c": 7.18, "beta": 116.73}, "sites": [["La", "2a", 0.0845, 0.0002, 0.4328], ["V", "2a", 0.4174, 0.3281, 0.2074], ["H", "2a", 0.2599, 0.7278, 0.3958], ["H", "2a", 0.0559, 0.722, 0.1839], ["I", "2a", 0.165, 0.8712, 0.9619], ["I", "2a", 0.2491, 0.2527, 0.6843], ["I", "2a", 0.2565, 0.5522, 0.14], ["I", "2a", 0.4672, 0.0962, 0.2361], ["O", "2a", 0.0445, 0.5964, 0.9036], ["O", "2a", 0.0539, 0.3434, 0.5727], ["O", "2a", 0.0749, 0.1553, 0.5682], ["O", "2a", 0.0947, 0.9718, 0.7897], ["O", "2a", 0.2446, 0.9345, 0.2029], ["O", "2a", 0.2111, 0.7201, 0.2458], ["O", "2a", 0.2298, 0.2462, 0.933], ["O", "2a", 0.2281, 0.43, 0.0288], ["O", "2a", 0.2672, 0.2974, 0.3147], ["O", "2a", 0.2937, 0.5292, 0.6468], ["O", "2a", 0.4066, 0.9012, 0.6294], ["O", "2a", 0.4006, 0.0949, 0.4523], ["O", "2a", 0.406, 0.7142, 0.7051], ["O", "2a", 0.4319, 0.8459, 1.0021], ["O", "2a", 0.4815, 0.5932, 0.109]], "relaxed_in": "r²SCAN", "starting_structure": "a calculated one from the Materials Project"}, "values": {"filled_shells": {"La 5d": {"electrons_per_atom": 1.1, "centre_eV": -3.06, "lower_mark_eV": -6.2, "upper_mark_eV": -1.0}, "La 4f": {"electrons_per_atom": 0.2, "centre_eV": -1.85, "lower_mark_eV": -5.0, "upper_mark_eV": -0.5}, "V 3d": {"electrons_per_atom": 2.9, "centre_eV": -2.77, "lower_mark_eV": -4.9, "upper_mark_eV": -1.3}, "H 1s": {"electrons_per_atom": 0.4, "centre_eV": -6.81, "lower_mark_eV": -7.4, "upper_mark_eV": -3.3}, "I 5p": {"electrons_per_atom": 2.2, "centre_eV": -4.85, "lower_mark_eV": -6.9, "upper_mark_eV": -2.0}, "O 2p": {"electrons_per_atom": 4.9, "centre_eV": -2.14, "lower_mark_eV": -5.5, "upper_mark_eV": -0.4}}, "shares_within_0.3_eV_of_the_valence_band_top_percent": {"O 2p": 89, "I 5p": 4, "the rest": 6}, "shares_within_0.3_eV_of_the_conduction_band_bottom_percent": {"V 3d": 66, "O 2p": 23, "I 5p": 6, "La 5d": 1, "La 4f": 1, "the rest": 4}, "shares_of_the_highest_filled_state_percent": {"O 2p": 93, "I 5p": 3, "the rest": 4}, "shares_of_the_lowest_empty_state_percent": {"V 3d": 64, "O 2p": 21, "I 5p": 9, "La 5d": 1, "La 4f": 1, "the rest": 4}}, "ground_state": {"method": "r²SCAN", "program": "our DFT code", "energy_above_hull_meV_per_atom": 0, "magnetic_order": "none"}, "notes_on_the_results": {"notes": ["The remaining notes are on the crystal's structure and ground state.", "The crystal's relaxation moved far from the starting structure."]}, "run_times": {"this_property": ["Our DFT code, r²SCAN single point with density of states (46 atoms, 48 k-points, 324-point k-mesh for the density of states): 5.9 min on 16 vCPUs (AMD EPYC)."]}}